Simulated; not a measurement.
{"material": "amorphous B₃₈Y₃₄Si₂₈ oxynitride with 42% N", "family": "silicate glasses and oxynitrides", "design": {"base": "B", "second": "Si", "second_percent": 28, "third": "Y", "third_percent": 34, "fourth": null, "fourth_percent": 0, "nitrogen": 42}, "nominal_atomic_percent": {"B": 16.13, "N": 24.17, "O": 33.38, "Si": 11.89, "Y": 14.44}, "method": "One cell of this glass, which learned potentials quenched from the melt and DFT then relaxed. One cell's values scatter about the glass's. Springs kept the hot anions from pairing. So fast a quench leaves more disorder than a real glass has, and the composition may really crystallise or unmix. VASP then calculated the cells in r²SCAN+rVV10 at one k-point, without spin. A cell counts as relaxed if no force is over 0.15 eV/Å. A learned potential proposes how the ions follow a strain or a field, and directions in which it slides are pinned. That can leave one cell's modulus a fifth too high. The moduli are Voigt's averages, an upper bound. Neighbours are counted within 1.32 times the cation's usual distance to its three nearest anions, and their means are over the cations. The mean bond length averages each kind of bond's median. The formation energy is from the elements' crystals and molecules, whose runs had their own cutoff and k-meshes, with no correction. The electrons' responses are plain r²SCAN's. The spectrum is of independent electrons on a finer mesh, with the empty bands raised by HSE06's shift. Tauc's line is fitted where α is 30,000 to 200,000 per cm, and no gap is given where it ends well below the cells' lowest transitions. The index is at 633 nm, from ε∞ in a finite field, with that spectrum's dispersion.", "check_against_measurements": {"summary": "Against measurements on dense films and bulk glasses of oxides and oxynitrides, this method's mean error, and its root-mean-square error in a change, were: density 1% low and 5% (45 cases); Young's modulus 18% low and 21% (29 cases); index 1% high and 3% (34 cases); dielectric constant κ 3% low and 37% (76 cases); Tauc gap 13% low and 23% (31 cases, and 1 with no value). Over amorphous materials of all sorts, they were 1% high and 2% for 50 bond lengths, and 1% high and 13% for 53 coordination numbers. No formation energy or thermal conductivity was compared.", "properties": {"density": {"bar": "met", "least_change_taken_as_resolved": "12%"}, "Young's modulus": {"bar": "missed, with an error in a change of 21% (23% among films), against a bar of 11% and 64% for predicting no change", "least_change_taken_as_resolved": "26%"}, "refractive index": {"bar": "missed, with an error in a change of 4.1% among films, against a bar of 3.5% and 19% for predicting no change", "least_change_taken_as_resolved": "7%"}, "dielectric constant κ": {"bar": "missed, with an error in a change of 37% (45% among films), against a bar of 15% and 90% for predicting no change", "least_change_taken_as_resolved": "57%"}, "Tauc gap": {"bar": "missed, with an error in a change of 23%, against a bar of 9% and 39% for predicting no change", "least_change_taken_as_resolved": "26%"}, "mean bond length": {"bar": "missed, with an error in a change of 2.7% among films, against a bar of 2% and 22% for predicting no change", "least_change_taken_as_resolved": "4%"}, "mean coordination number": {"bar": "missed, with an error in a change of 13% (15% among films), against a bar of 10% and 69% for predicting no change", "least_change_taken_as_resolved": "17%"}}}, "caution": "Some of these results are doubtful; see the notes after them.", "atoms_in_the_cell": {"B": 16, "N": 24, "O": 33, "Si": 12, "Y": 14}, "density_g_per_cm3": 3.663, "youngs_modulus_gpa": 104.062, "mean_coordination": 4.429, "mean_bond_length_angstrom": 1.955, "formation_energy_ev_per_atom": -2.343, "static_dielectric_constant": 11.411, "refractive_index": 1.91, "tauc_gap_ev": 4.477, "bulk_modulus_gpa": 94.23, "shear_modulus_gpa": 39.539, "electronic_dielectric_constant": 3.544, "hse06_gap_between_levels_at_gamma_ev": 4.188, "failures": [], "structure_from_the_learned_potential": {"cubic_cell_side_angstrom": 10.527, "positions_angstrom": {"B": [[4.047, 5.473, 2.163], [3.477, 7.439, 5.333], [0.637, 0.507, 5.445], [2.067, 4.525, 8.196], [9.648, 7.238, 1.093], [2.068, 6.284, 0.799], [6.345, 8.897, 7.239], [0.304, 5.036, 9.925], [5.65, 5.96, 0.067], [6.367, 10.182, 5.854], [6.311, 7.43, 9.48], [2.0, 1.549, 4.267], [5.197, 9.622, 1.916], [7.487, 7.709, 5.168], [6.18, 4.383, 1.985], [1.669, 1.03, 7.466]], "N": [[4.926, 7.153, 9.877], [7.056, 8.922, 5.913], [5.485, 10.134, 7.004], [8.178, 2.274, 3.639], [6.685, 7.97, 8.229], [2.152, 3.996, 6.863], [2.271, 7.325, 10.369], [0.928, 1.767, 8.378], [0.958, 1.909, 5.068], [3.178, 4.874, 8.986], [4.906, 3.006, 7.863], [3.063, 0.968, 3.742], [1.223, 10.441, 6.669], [0.268, 10.485, 10.425], [5.323, 5.575, 1.501], [2.866, 6.302, 2.109], [4.128, 8.744, 1.51], [3.409, 8.278, 4.221], [7.228, 4.766, 2.848], [9.372, 6.754, 2.27], [1.085, 5.219, 0.607], [7.07, 6.544, 10.363], [9.735, 8.04, 10.527], [8.877, 7.444, 5.239]], "O": [[3.889, 2.461, 10.29], [9.478, 5.057, 9.969], [1.746, 3.49, 2.672], [0.865, 2.586, 0.437], [9.36, 4.564, 4.517], [4.076, 3.272, 5.263], [4.109, 4.429, 3.086], [8.854, 1.645, 6.286], [8.309, 10.411, 8.243], [7.717, 3.783, 8.193], [6.041, 3.122, 1.506], [5.617, 4.642, 9.807], [10.348, 10.2, 4.742], [3.5, 9.49, 9.421], [10.22, 8.036, 7.815], [0.714, 6.303, 4.822], [6.777, 3.18, 5.814], [1.547, 8.616, 2.314], [3.318, 8.005, 6.612], [3.072, 1.39, 7.175], [9.567, 5.367, 6.847], [9.621, 3.753, 1.921], [8.081, 10.381, 0.304], [6.65, 1.598, 9.618], [6.675, 0.656, 4.95], [9.275, 9.69, 2.265], [0.772, 4.723, 8.669], [9.153, 2.001, 9.779], [5.954, 5.281, 6.911], [5.243, 0.452, 1.646], [6.318, 9.12, 2.549], [6.572, 6.965, 4.488], [3.791, 6.082, 5.353]], "Si": [[6.391, 3.77, 7.321], [3.706, 8.227, 10.461], [0.699, 3.794, 1.509], [4.305, 3.737, 9.378], [3.535, 2.977, 6.732], [0.265, 1.53, 9.892], [7.729, 1.958, 5.202], [8.628, 3.843, 3.238], [2.998, 8.025, 2.603], [9.576, 9.635, 0.658], [8.022, 0.79, 9.473], [9.734, 5.971, 5.359]], "Y": [[7.445, 0.495, 2.449], [4.286, 6.435, 7.779], [2.232, 4.674, 4.497], [10.308, 3.217, 6.936], [9.333, 9.525, 6.605], [5.662, 4.952, 4.72], [7.73, 3.765, 10.322], [3.401, 10.065, 5.605], [7.167, 7.044, 2.237], [4.728, 0.776, 8.934], [1.135, 8.829, 9.157], [10.493, 8.273, 3.594], [3.895, 2.249, 2.054], [8.754, 6.676, 8.561]]}}, "structure_relaxed_by_dft": {"cubic_cell_side_angstrom": 10.588, "positions_angstrom": {"B": [[4.075, 5.494, 2.179], [3.52, 7.499, 5.348], [0.649, 0.475, 5.525], [2.093, 4.582, 8.21], [9.663, 7.292, 1.094], [2.08, 6.306, 0.818], [6.386, 8.945, 7.309], [0.334, 5.07, 9.979], [5.676, 5.979, 0.071], [6.433, 10.231, 5.909], [6.352, 7.462, 9.564], [2.006, 1.555, 4.294], [5.211, 9.673, 1.924], [7.526, 7.741, 5.215], [6.212, 4.382, 1.994], [1.671, 1.056, 7.536]], "N": [[4.961, 7.184, 9.959], [7.084, 8.947, 5.969], [5.546, 10.206, 7.068], [8.189, 2.302, 3.649], [6.717, 8.001, 8.299], [2.148, 4.002, 6.894], [2.279, 7.365, 10.462], [0.945, 1.812, 8.448], [0.967, 1.866, 5.117], [3.234, 4.934, 8.964], [4.942, 3.026, 7.91], [3.101, 1.007, 3.782], [1.223, 10.504, 6.772], [0.26, 10.557, 10.475], [5.332, 5.561, 1.489], [2.888, 6.332, 2.136], [4.155, 8.771, 1.529], [3.437, 8.347, 4.242], [7.274, 4.803, 2.828], [9.374, 6.819, 2.278], [1.114, 5.228, 0.611], [7.113, 6.547, 10.428], [9.782, 8.111, 0.015], [8.92, 7.474, 5.284]], "O": [[3.904, 2.52, 10.341], [9.559, 5.082, 10.022], [1.735, 3.52, 2.709], [0.847, 2.593, 0.46], [9.38, 4.59, 4.538], [4.111, 3.32, 5.318], [4.14, 4.44, 3.106], [8.921, 1.674, 6.303], [8.357, 10.493, 8.277], [7.757, 3.814, 8.246], [6.1, 3.108, 1.507], [5.654, 4.673, 9.857], [10.436, 10.196, 4.823], [3.548, 9.528, 9.487], [10.277, 8.061, 7.889], [0.701, 6.32, 4.827], [6.815, 3.183, 5.852], [1.552, 8.651, 2.359], [3.386, 8.076, 6.635], [3.089, 1.416, 7.227], [9.622, 5.394, 6.871], [9.674, 3.78, 1.939], [8.139, 10.469, 0.287], [6.684, 1.609, 9.662], [6.763, 0.632, 4.992], [9.32, 9.795, 2.271], [0.804, 4.793, 8.711], [9.203, 2.026, 9.834], [5.999, 5.301, 6.932], [5.238, 0.446, 1.642], [6.361, 9.198, 2.544], [6.611, 6.993, 4.516], [3.828, 6.137, 5.375]], "Si": [[6.43, 3.785, 7.36], [3.729, 8.253, 10.533], [0.697, 3.81, 1.526], [4.335, 3.789, 9.412], [3.554, 3.005, 6.781], [0.263, 1.551, 9.949], [7.779, 1.964, 5.225], [8.661, 3.868, 3.247], [3.014, 8.062, 2.627], [9.628, 9.712, 0.661], [8.071, 0.817, 9.51], [9.78, 5.997, 5.374]], "Y": [[7.46, 0.545, 2.41], [4.386, 6.525, 7.799], [2.271, 4.723, 4.513], [10.355, 3.245, 6.981], [9.395, 9.546, 6.67], [5.694, 4.971, 4.738], [7.779, 3.811, 10.391], [3.44, 10.14, 5.651], [7.174, 7.088, 2.254], [4.753, 0.788, 9.003], [1.138, 8.873, 9.225], [10.516, 8.338, 3.59], [3.915, 2.262, 2.057], [8.808, 6.682, 8.601]]}}, "notes_on_the_results": {"known_limit": "Over the 6 cells of amorphous B₃₈Y₃₄Si₂₈ oxynitride with 42% N, 6 of the 96 B atoms have only two neighbours. The learned potential's fast quench often leaves such atoms, so boron's coordination here, and the properties that depend on it, needn't be a real glass's."}, "run_times": ["melt and quench on the learned potential PET-MAD-S 1.6 (with VASP's single points, to correct its pressure), 6 runs (99 to 101 atoms): 5,501 to 7,588 s each on 4 vCPUs (AMD EPYC).", "r²SCAN+rVV10 relaxation in VASP, 6 runs (99 to 101 atoms): 260 to 1,646 s each on 16 vCPUs (AMD EPYC, Intel Xeon).", "r²SCAN response to a field in VASP, 4 runs (99 to 101 atoms): 1,123 to 1,702 s each on 16 vCPUs (AMD EPYC, Intel Xeon).", "r²SCAN+rVV10 force constants in VASP, 4 runs (99 to 101 atoms): 489 to 1,833 s each on 16 vCPUs (AMD EPYC).", "r²SCAN+rVV10 elastic constants in VASP, 5 runs (99 to 101 atoms): 665 to 1,245 s each on 16 vCPUs (AMD EPYC, Intel Xeon).", "HSE06 levels in VASP, 4 runs (99 to 101 atoms): 185 to 298 s each on 16 vCPUs (AMD EPYC).", "r²SCAN optical spectrum in VASP, 4 runs (99 to 101 atoms): 473 to 630 s each on 16 vCPUs (AMD EPYC, Intel Xeon).", "r²SCAN+rVV10 elastic constants in VASP, with no result: 891 s on 16 vCPUs (AMD EPYC)."]}